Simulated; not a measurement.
{"formula": "CaYGa4", "space_group": "P6/mmm", "property": "relaxed structure and formation energy", "method": {"name": "r²SCAN", "program": "dft", "known_error": "On alloys and other crystals with few anions or none in our tests, it missed measured formation enthalpies by 0.05 eV per atom and volumes by 1.5% on average. Its competing phases and elements may have used any of our builds. Put on one zero, their energies agreed within 0.13 meV per atom in nine of ten, but about one magnetic run in fifty ended in another state."}, "notes": ["The hull is built from a list of measured and predicted phases of these elements, in the same method. Most of those were relaxed by a learned potential and then loosely by DFT, which in a few left the potential's cell as it was.", "In our tests the cohesive energies of 22 transition metals missed by 0.4 eV per atom on average, and a compound carries its elements' errors in proportion.", "The states at the Fermi level are averaged over about 0.1 eV.", "The formation energy is relative to fcc Ca, hcp Y (ferromagnetic in r²SCAN, unlike the real metal; the moments lower that metal by about 40 meV per Y atom) and α-Ga.", "Our list of phases has no other structure of this formula, so none was compared."], "values": {"formation_energy_eV_per_atom": -0.679, "energy_above_hull_meV_per_atom": 8, "cohesive_energy_eV_per_atom": 3.61, "band_gap_eV": 0.0, "states_at_fermi_level_per_eV_per_atom": 0.24, "unenhanced_sommerfeld_coefficient_mJ_per_K2_per_mol_of_atoms": 0.57, "density_g_per_cm3": 5.16, "volume_Å3_per_atom": 21.87, "magnetic_order": "none", "dimensions_of_bonding": 3, "is_polar": false, "nearest_neighbours_Å": {"Ga–Ga": 2.42, "Y–Ga": 3.17, "Ca–Ga": 3.32}, "neighbours": {"Ca": "12 Ga at 3.32 Å", "Y": "12 Ga at 3.17 Å", "Ga": "3 Ga at 2.42 Å, 3 Y at 3.17 Å and 3 Ca at 3.32 Å"}, "lowest_mixture_of_other_formulas": [{"formula": "CaGa2", "space_group": "P6_3/mmc", "share_of_atoms": 0.5, "formation_energy_eV_per_atom": -0.601, "structure_is_from": "the Materials Project"}, {"formula": "YGa2", "space_group": "P6/mmm", "share_of_atoms": 0.5, "formation_energy_eV_per_atom": -0.773, "structure_is_from": "the Materials Project"}], "energy_above_that_mixture_meV_per_atom": 8}, "structure": {"cell": {"a": 4.198, "c": 8.594}, "sites": [["Ca", "1a", 0, 0, 0], ["Y", "1b", 0, 0, 0.5], ["Ga", "4h", "1/3", "2/3", 0.2632]], "relaxed_in": "r²SCAN", "before_relaxation": {"source": "a calculated one from the Open Quantum Materials Database", "space_group": "P-6m2", "cell": {"a": 4.46, "c": 7.238}, "sites": [["Ca", "1a", 0, 0, 0], ["Y", "1b", 0, 0, 0.5], ["Ga", "2h", "1/3", "2/3", 0.2218], ["Ga", "2i", "2/3", "1/3", 0.2798]]}}, "notes_on_the_results": {"notes": ["DFT reaches this structure both by itself and after a learned potential has taken the relaxation's first steps. No distortion of lower symmetry was looked for, except any that an order of spins or orbitals brings, so the crystal may be unstable against one.", "The crystal's relaxation began in space group P-6m2 with 6 atoms in the primitive cell, and ended within 0.03 Å of the higher symmetry of space group P6/mmm.", "No lower state came from starting with parallel or opposed spins."]}, "run_times": {"relaxation_and_ground_state": ["The learned potential PET-MAD, first guess at the structure, which DFT may not use (6 atoms): 12 s on 4 vCPUs (AMD EPYC).", "r²SCAN single point, 8 runs: from 8 s (6 atoms, 324 k-points, light settings) to 24 s (12 atoms, 162 k-points, spin-polarised, light settings) on 4 vCPUs (Intel Xeon), summing to 1.7 min.", "r²SCAN single point, 2 runs (12 atoms, 200 k-points, spin-polarised, light settings): 10 to 12 s each on 16 vCPUs.", "r²SCAN relaxation, 3 runs (6 atoms): from 13 s (196 k-points, 2 steps) to 27 s (405 k-points, 7 steps) on 4 vCPUs (Intel Xeon), summing to 58 s.", "r²SCAN relaxation (6 atoms, 864 k-points, 4 steps): 5 s on 16 vCPUs (AMD EPYC).", "r²SCAN single point with band energies (6 atoms, 500 k-points, bands at 158 k-points): 15 s on 4 vCPUs (Intel Xeon).", "Together these used 20 vCPU-minutes."]}}